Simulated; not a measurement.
{"formula": "CoFeTe4", "space_group": "P2/m", "property": "magnetic ground state among collinear orders", "method": {"name": "r²SCAN+rVV10", "program": "dft", "known_error": "On metals of V to Ni other than oxides and halides in our tests, it told rightly whether a magnet has a net moment or is an antiferromagnet in 82 of 96, made strong magnets' net moments 14% too large on average, and gave moments to 13 of 22 that have no magnetic order. Its competing phases and elements may have used any of our builds. Put on one zero, their energies agreed within 0.13 meV per atom in nine of ten, but about one magnetic run in fifty ended in another state."}, "notes": ["The moments are spins alone, and a site's is that within a sphere whose radius is about 0.4 of its atom's shortest bond.", "The values with spin–orbit coupling rest on a further run, with no atom moved and the spins started along c. All the others leave it out.", "Plain r²SCAN's moments in the antiferromagnetic metals that we tested were about right where the measured ones are large, but 1 to 2 μB too high where those are about 2 μB or less. Plain r²SCAN also gives moments, small or large, to many metals that have no magnetic order."], "caution": "Some of these results are doubtful; see the notes after them.", "values": {"magnetic_order": "antiferromagnetic", "kind_of_order_is_decided_in_this_method": true, "net_moment_μB_per_formula_unit": 0.0, "site_moments_μB": {"Fe": [2.39, -2.39]}, "with_spin_orbit": {"sizes_of_spin_moments_μB": {"Fe": 2.39}}, "without_it_on_the_same_k_points": {"sizes_of_spin_moments_μB": {"Fe": 2.38}}, "list_of_orders": [{"order": "the ground state's order (spins opposed in all of the Fe–Fe pairs at 3.80 Å, all at 5.66 Å and none at 6.61 Å)", "energy_meV_per_magnetic_atom": -6.3}, {"order": "spins opposed in none of the Fe–Fe pairs at 3.80 Å, all at 5.66 Å and none at 6.61 Å", "energy_meV_per_magnetic_atom": -5.2}, {"order": "spins opposed in all of the Fe–Fe pairs at 3.80 Å, all at 5.66 Å and all at 6.61 Å", "energy_meV_per_magnetic_atom": -3.5}, {"order": "spins opposed in all of the Fe–Fe pairs at 3.80 Å, all at 5.66 Å and half at 6.61 Å", "energy_meV_per_magnetic_atom": -2.8}, {"order": "parallel spins", "energy_meV_per_magnetic_atom": 0}]}, "structure": {"cell": {"a": 5.559, "b": 3.798, "c": 6.665, "beta": 91.09}, "sites": [["Co", "1a", 0, 0, 0], ["Fe", "1f", 0, 0.5, 0.5], ["Te", "2m", 0.2443, 0, 0.3267], ["Te", "2n", 0.2407, 0.5, 0.8456]], "relaxed_in": "r²SCAN+rVV10", "starting_structure": "a calculated one from the Alexandria database"}, "ground_state": {"method": "r²SCAN+rVV10", "program": "dft", "energy_above_hull_meV_per_atom": 49}, "notes_on_the_results": {"notes": ["By their coarse meshes of k-points, the list's energies can be several meV off.", "Spins are opposed in all of the Fe–Fe pairs at 3.80 Å. The spins form alternating (110) layers, 3.1 Å apart.", "This is the lowest state found from 16 collinear starts. The list's distances and energies, per Fe, are from rougher runs with fewer k-points, on the structure relaxed from parallel spins. With the two compared states relaxed and with the full k-points, this state lies 12.9 meV per Fe below parallel spins. The list leaves out further states, from +0.4 up."]}}